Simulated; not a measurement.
{"formula": "Rb3Pb2Br2Cl5", "space_group": "I4/mmm", "property": "spin–orbit splittings at the band edges", "method": {"name": "r²SCAN with spin–orbit coupling", "program": "dft", "known_error": "In our tests on 11 semiconductors with no atom heavier than tellurium, r²SCAN's split-off energies were typically 5% under the measured ones (in Carrier and Wei, arXiv:cond-mat/0403409), while its gaps are usually too narrow, and its spin splittings have had only one test against measurement (Sakano et al., arXiv:1205.3005)."}, "notes": ["The bands, and so the gap, were made self-consistent with spin–orbit coupling, with no atom moved.", "The crystal has an inversion, which with time reversal keeps every level twofold, so no band's spins are split.", "Coordinates of k are in the reciprocal axes of the conventional cell.", "The remaining notes are on the crystal's structure and ground state.", "Without spin–orbit coupling, the gap in r²SCAN+rVV10 of a halide of Tl or Pb is typically about 10% too narrow.", "With spin–orbit coupling a gap in r²SCAN+rVV10 is usually too narrow, so it needn't be nearer the real one than the gap without."], "values": {"r²SCAN_gap_without_the_coupling_eV": 2.72, "r²SCAN_gap_with_the_coupling_eV": 1.7, "valence_top_at": "zone-boundary point k = (0.5, 0.5, 0)", "conduction_bottom_at": "zone-boundary point k = (0.5, 0.5, 0)", "valence_spin_splitting_meV": 0, "valence_spin_splitting_coefficient_α_eV_Å": 0, "conduction_spin_splitting_meV": 0, "conduction_spin_splitting_coefficient_α_eV_Å": 0}, "structure": {"cell": {"a": 5.586, "c": 28.112}, "sites": [["Rb", "2a", 0, 0, 0], ["Rb", "4e", 0, 0, 0.1757], ["Pb", "4e", 0, 0, 0.3991], ["Br", "4e", 0, 0, 0.2946], ["Cl", "2b", 0, 0, 0.5], ["Cl", "8g", 0, 0.5, 0.0946]], "relaxed_in": "r²SCAN+rVV10", "starting_structure": "a calculated one from the Alexandria database"}, "ground_state": {"method": "r²SCAN+rVV10", "program": "dft", "energy_above_hull_meV_per_atom": 65, "magnetic_order": "none"}, "notes_on_the_results": {"notes": ["Without the coupling, neither edge is a threefold level that lies clear of the other bands, so no split-off energy is given."]}, "run_times": {"this_property": ["r²SCAN single point, 2 runs (12 atoms): 8 s (25 k-points) and 11 s (100 k-points) on 4 vCPUs (Intel Xeon).", "r²SCAN single point with band energies, 2 runs (12 atoms, 25 k-points): 11 s (bands at 7 k-points) and 17 s (bands at 29 k-points) on 4 vCPUs (Intel Xeon).", "r²SCAN+SOC single point with band energies (12 atoms, 25 k-points, with a search for the band edges over many further k-points): 9 s on 16 vCPUs (AMD EPYC).", "Together these used 5.5 vCPU-minutes."]}}